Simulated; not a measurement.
{"formula": "KBiNiBr6", "space_group": "P312", "property": "effective masses", "method": {"name": "r²SCAN+U+rVV10 without spin–orbit coupling or phonons, as the bare bands' conductivity masses, averaged over each edge's carriers at 300 K", "program": "The DFT code and BoltzTraP2 26.3.1"}, "notes": ["A carrier's mass is the harmonic mean over directions.", "The distance to the next band is the least at one k-point, among the states within 0.1 eV of the edge.", "The masses are averaged over magnetic domains.", "Spin–orbit coupling on its heavy atoms can change the masses markedly.", "The moments are held in their order, which a real crystal may have lost at 300 K. Another order, even of nearly the same energy, can halve or double a heavy mass.", "These masses can depend strongly on the U, and with the same U two codes differed by a quarter in one of our tests. Real carriers in such a crystal may hop as small polarons, which are left out.", "The remaining notes are on the crystal's structure and ground state.", "In our tests on five chlorides and bromides, the gap in r²SCAN with a U was up to 1.5 eV too narrow.", "With spin–orbit coupling a gap in r²SCAN+U+rVV10 is usually too narrow, so it needn't be nearer the real one than the gap without.", "r²SCAN+U+rVV10 can choose the wrong magnetic order, or give one to a crystal that really has none."], "caution": "Some of these results are doubtful; see the notes after them.", "structure": {"cell": {"a": 7.042, "c": 6.897}, "sites": [["K", "1a", 0, 0, 0], ["Bi", "1d", "1/3", "2/3", 0.5], ["Ni", "1f", "2/3", "1/3", 0.5], ["Br", "6l", 0.3822, 0.0311, 0.7234]], "relaxed_in": "r²SCAN+U+rVV10 (U = 2.4 eV on Ni)", "starting_structure": "a calculated one from the Alexandria database"}, "values": {"electron_mass_mₑ": 17, "electron_masses_by_direction_mₑ": {"in the ab plane": 18, "along c": 15}, "electron_density_of_states_mass_mₑ": 9.6, "effective_density_of_conduction_states_at_300_K_per_cm3": 7.4e+20, "distance_to_the_next_conduction_band_of_its_spin_eV": 0.0, "hole_mass_mₑ": 7.6, "hole_masses_by_direction_mₑ": {"in the ab plane": 7.3, "along c": 8.5}, "hole_density_of_states_mass_mₑ": 12, "effective_density_of_valence_states_at_300_K_per_cm3": 1e+21, "distance_to_the_next_valence_band_of_its_spin_eV": 0.01}, "ground_state": {"method": "r²SCAN+U+rVV10", "program": "dft", "energy_above_hull_meV_per_atom": 45, "magnetic_order": "antiferromagnetic", "kind_of_order_is_decided_in_this_method": false}, "notes_on_the_results": {"notes": ["The magnetic cell is twice as large as the crystal's primitive cell. That folds the bands, so the next band can be the same one, brought from another wavevector.", "The remaining notes are on the crystal's structure and ground state.", "The magnetic order is undecided, since the lowest states are too close to rank with confidence."], "on_the_method": {"known_error": "We have no test on magnets or on bands as narrow as its electrons' and holes', whose masses depend strongly on the functional and the U, and whose real carriers often hop as small polarons."}}, "run_times": {"this_property": ["r²SCAN+U+rVV10 single point with band energies, 7 runs (18 atoms, 96 k-points, spin-polarised): from 15 s (bands at 1 k-point) to 4.3 min (bands at 320 k-points) on 16 vCPUs, summing to 14 min.", "BoltzTraP2, band interpolation and Boltzmann transport (18 atoms, 18 bands, 478 irreducible k-points): 27 s on 4 vCPUs (Intel Xeon).", "Together these used 3.7 vCPU-hours."]}}